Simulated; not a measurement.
{"reaction": "SiHCl3 → SiHCl2 + Cl", "what": "Loss of Cl from trichlorosilane (TCS) as a radical, in the gas", "about": "Each species is calculated as one uncharged molecule in vacuum, in its lowest form found, whatever its form in a real solid, liquid or vapour. Molecules are chosen to fill series, and some have never been made.", "series": ["Loss of Cl from MHCl3 as a radical, in the gas", "Loss of X from SiHX3 as a radical, in the gas", "Loss of Cl from SiCl3Z as a radical, in the gas", "Loss of Cl from SiClₙH₄₋ₙ as a radical, in the gas"], "method": {"program": "The DFT code, in Gaussian basis sets, with all electrons and scalar relativity (X2C).", "structures": "Shapes, conformers and spins were searched with the learned potential OrbMol-v2. The lowest few of each spin were then relaxed in PBE0-D3(BJ), which also gave the harmonic vibrations. That used x2c-TZVPPall on C and H, and the energies' basis on other atoms.", "energies": "Single points on those structures, each with a search for lower electronic states, in x2c-TZVPPall (quadruple zeta from K on) with added diffuse functions, and with no counterpoise correction. Open shells are unrestricted, and so is a singlet where that lowers it. Each species has the spin that is lowest in ωB97M-V, which is the main method. ωB97M(2) is a double hybrid.", "CCSD(T)": "On restricted Hartree–Fock orbitals, in x2c-TZVPPall, plus MP2's change on going to x2c-QZVPPall with added diffuse functions. Hf to Hg instead have cc-pwCVTZ-PP and cc-pwCVQZ-PP, with core potentials. The valence is correlated, with any shells just under it, and the rest is frozen. It isn't extrapolated to a complete basis.", "thermal_terms": "An ideal gas at 1 bar, of rigid rotors with PBE0-D3(BJ)'s unscaled harmonic vibrations. The entropy of modes under about 100 cm⁻¹ is damped by Grimme's formula. Only one conformer counts, so entropies and free energies of floppy molecules are rough. All the methods share these terms, and the spin–orbit shift.", "charges_and_bond_orders": "Intrinsic charges and spin populations come from the DFT code's own form of intrinsic atomic orbitals, and bond orders are Wiberg–Mayer indices in similar orbitals.", "spin_orbit_coupling": "Only degenerate radicals' first-order lowering is counted, from their PBE0 orbitals, or for a free atom from the DFT code's built-in PBE atom."}, "check_against_measurements": "On 36 measured main-group bond enthalpies (nearly all to H, halogens or alkyls, and none of them to Ga or In), ωB97M-V is off by a mean of 10 kJ/mol (3.1%), and passes the marks that were set beforehand. Its changes between like molecules are 18% off, and 40 of the 40 clear ones have the right sign. The other methods' mean errors are PBE0-D3(BJ) 4.7% on 39, r²SCAN-D4 5.4% on 39, ωB97M(2) 3.3%, CCSD(T) 3.3% on 38. Cases that the two ωB97M functionals were probably fitted to don't count for those.", "check_of_the_search": "Of 139 random reactions that were searched again, with 2.5 times the effort and other random starts, 0 of 263 species and 2 of 32 saddles came out over 4 kJ/mol lower. The largest fall in a barrier was 41 kJ/mol (13%). The reaction enthalpies moved by a mean of 0.1 kJ/mol (0.04%). That leaves out 1 whose repeat hadn't ended.", "products_less_reactants": {"enthalpy_at_298_K_kJ_per_mol": {"ωB97M-V": 467.1, "PBE0-D3(BJ)": 449.8, "r²SCAN-D4": 448.8, "ωB97M(2)": 463.4, "CCSD(T)": 457.2}, "agreement": "The 5 values agree on its sign. They span 18 kJ/mol, or 4% of ωB97M-V's.", "its_parts_kJ_per_mol": {"ωB97M-V electronic energy": 475.7, "spin–orbit shift": -3.7, "PBE0-D3(BJ) zero-point energy": -8.0, "heating to 298 K": 3.1}, "PBE0-D3(BJ)_entropy_at_298_K_J_per_mol_K": 147, "ωB97M-V_Gibbs_energy_at_1_bar_kJ_per_mol": {"298 K": 423, "500 K": 393, "700 K": 363}, "D3(BJ)_dispersion's_part_of_PBE0's_value_kJ_per_mol": 5.9}, "the_broken_bond_in_PBE0-D3(BJ)": {"ligand": "Cl", "distances_Å": {"Si–Cl": 2.03}, "bond_order": 0.91, "relaxed_force_constant_N_per_m": 300, "ligand's_intrinsic_charge_e": -0.3, "ligand's_Bader_charge_e": -0.75, "electronic_energy_to_part_the_unrelaxed_fragments_kJ_per_mol": 458, "their_relaxation_afterwards_kJ_per_mol": {"the rest": -1, "the ligand": 0}}, "ceilings_on_the_rate": {"method": "A rough ceiling, as no path was searched: the equilibrium constant, times the rate at which the two products would rejoin if every collision of hard spheres 5 Å across did so, and at most kT/h. A barrier to rejoining, a change of spin or the need to line up makes the real rate lower, perhaps by powers of ten. It's the forward rate alone, in the high-pressure limit, so a small molecule at a reactor's pressure can be far slower, and a surface far faster. The rates aren't checked against measurements, and an error of 10 kJ/mol changes one 8-fold at 300 °C. The methods share their entropies, whose error can be tenfold too, and isn't in the spread.", "200 °C": {"log10_of_the_rate_per_s": {"ωB97M-V": -34.0, "PBE0-D3(BJ)": -32.1, "r²SCAN-D4": -32.0, "ωB97M(2)": -33.6, "CCSD(T)": -32.9}, "spread_across_methods_in_powers_of_ten": 2.0, "in_ωB97M-V": {"set_by": "the products' parting", "ΔH_kJ_per_mol": 468, "log10_of_the_prefactor_of_exp(−ΔH/RT)_per_s": 17.6}}, "300 °C": {"log10_of_the_rate_per_s": {"ωB97M-V": -25.0, "PBE0-D3(BJ)": -23.4, "r²SCAN-D4": -23.3, "ωB97M(2)": -24.7, "CCSD(T)": -24.1}, "spread_across_methods_in_powers_of_ten": 1.7, "in_ωB97M-V": {"set_by": "the products' parting", "ΔH_kJ_per_mol": 468, "log10_of_the_prefactor_of_exp(−ΔH/RT)_per_s": 17.6}}, "400 °C": {"log10_of_the_rate_per_s": {"ωB97M-V": -18.7, "PBE0-D3(BJ)": -17.4, "r²SCAN-D4": -17.3, "ωB97M(2)": -18.4, "CCSD(T)": -17.9}, "spread_across_methods_in_powers_of_ten": 1.4, "in_ωB97M-V": {"set_by": "the products' parting", "ΔH_kJ_per_mol": 468, "log10_of_the_prefactor_of_exp(−ΔH/RT)_per_s": 17.6}}}, "species": [{"species": "SiHCl3", "name": "trichlorosilane (TCS)", "formula": "HCl3Si", "spin": "singlet", "starts_relaxed": {"by the learned potential": 16, "by DFT, until clearly higher": 3}, "in_PBE0-D3(BJ)": {"bonds_to_the_centre": [{"ligand": "H", "count": 1, "distances_Å": {"Si–H": 1.468}, "bond_order": 0.87, "relaxed_force_constant_N_per_m": 304, "ligand's_intrinsic_charge_e": -0.12}, {"ligand": "Cl", "count": 3, "distances_Å": {"Si–Cl": 2.03}, "bond_order": 0.91, "relaxed_force_constant_N_per_m": 300, "ligand's_intrinsic_charge_e": -0.3}], "angles_degrees": {"Cl–Si–Cl": [109, 110], "Cl–Si–H": [109]}, "centre's_charge_e": {"intrinsic": 1.02, "Bader": 2.89}, "dipole_moment_D": 0.8, "highest_filled_level_eV": -9.41, "orbital_gap_eV": 8.99, "zero_point_energy_kJ_per_mol": 37.0, "entropy_at_298_K_J_per_mol_K": 315, "strongest_harmonic_infrared_bands_[cm⁻¹,km/mol]": [[248, 6], [493, 23], [600, 275], [796, 242], [2303, 48]], "atoms_Å": "Si 0.000 0.000 0.000; H 1.067 -0.808 -0.602; Cl 0.618 1.927 0.159; Cl -0.438 -0.725 1.845; Cl -1.654 -0.085 -1.173"}}, {"species": "SiHCl2", "name": "dichlorohydridosilicon", "formula": "HCl2Si", "spin": "doublet", "⟨S²⟩_in_ωB97M-V": 0.752, "starts_relaxed": {"by the learned potential": 16, "by DFT, until clearly higher": 3}, "in_PBE0-D3(BJ)": {"bonds_to_the_centre": [{"ligand": "H", "count": 1, "distances_Å": {"Si–H": 1.488}, "bond_order": 0.91, "relaxed_force_constant_N_per_m": 272, "ligand's_intrinsic_charge_e": -0.1}, {"ligand": "Cl", "count": 2, "distances_Å": {"Si–Cl": 2.048}, "bond_order": 0.98, "relaxed_force_constant_N_per_m": 279, "ligand's_intrinsic_charge_e": -0.29}], "angles_degrees": {"Cl–Si–Cl": [110], "Cl–Si–H": [108]}, "centre's_charge_e": {"intrinsic": 0.69, "Bader": 2.12}, "centre's_intrinsic_spin_population": 0.78, "dipole_moment_D": 1.03, "highest_filled_level_eV": -6.79, "orbital_gap_eV": 3.67, "zero_point_energy_kJ_per_mol": 28.9, "entropy_at_298_K_J_per_mol_K": 297, "strongest_harmonic_infrared_bands_[cm⁻¹,km/mol]": [[515, 42], [577, 136], [650, 27], [737, 80], [2178, 68]], "atoms_Å": "Si 0.000 0.000 0.000; H 1.039 -0.798 -0.705; Cl 0.668 1.931 0.128; Cl -0.237 -0.788 1.875"}}, {"species": "Cl", "name": "chlorine atom", "formula": "Cl", "smiles": "[Cl]", "spin": "doublet", "⟨S²⟩_in_ωB97M-V": 0.752}], "run_times": ["search over shapes, conformers and spins, with the learned potential OrbMol-v2, 2 runs (4 to 5 atoms): 15 to 46 s each on 4 vCPUs (AMD EPYC).", "PBE0-D3(BJ) relaxations and vibrations, in the DFT code, 3 runs (1 to 5 atoms): 5 to 60 s each on 4 vCPUs (AMD EPYC, Intel Xeon).", "single points in four functionals, with PBE0's charges and bond orders, in the DFT code, 3 runs (1 to 5 atoms): 7 to 18 s each on 4 vCPUs (AMD EPYC, Intel Xeon).", "CCSD(T) in a triple-zeta basis, and MP2 in a quadruple-zeta one, in the DFT code (5 atoms): 10 s on 8 vCPUs (AMD EPYC).", "CCSD(T) in a triple-zeta basis, and MP2 in a quadruple-zeta one, in the DFT code, 2 runs (1 to 4 atoms): 4 to 13 s each on 4 vCPUs (AMD EPYC).", "PBE0-D3(BJ) single points of the two unrelaxed fragments, in the DFT code (4 atoms): 4 s on 4 vCPUs (AMD EPYC)."]}